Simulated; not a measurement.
{"title": "Zn(C₂H₅)₂(g) + NH₂* → NH(ZnC₂H₅)* + C₂H₆(g), at a surface Al atom on AlN(10-10)", "sort": "exchange with a surface group", "process": "epitaxy on AlN from the vapour, or its doping, pretreatment or contamination", "equation": "Zn(C₂H₅)₂(g) + NH₂* → NH(ZnC₂H₅)* + C₂H₆(g)", "surface": "AlN(10-10): the unreconstructed m-plane. It is clean but for the reacting site. The site is two bonded surface atoms (Al and N), of which the first bears NH₂ and the second H. The step takes place at the first of those two atoms. In the equation, * marks a group on the surface.", "molecules": ["diethylzinc"], "series": [{"series": "exchange with a surface group, as the reaction changes (crystal: AlN; face: (10-10); cover of the other sites: none; other atom's group: H; at a surface Al atom)", "what_changes": "the reaction", "here": "Zn(C₂H₅)₂(g) + NH₂* → NH(ZnC₂H₅)* + C₂H₆(g)"}, {"series": "exchange with a surface group, as the crystal changes (reaction: Zn(C₂H₅)₂(g) + NH₂* → NH(ZnC₂H₅)* + C₂H₆(g); face: (10-10); cover of the other sites: none; other atom's group: H)", "what_changes": "the crystal", "here": "AlN, at a surface Al atom"}], "method": {"slab": "The slab has 6 atomic layers, and was built at the bulk's r²SCAN+rVV10 lattice constants. Its lowest two layers are held, as is the underside's ending of H. The top's reconstruction and cover were chosen, and weren't tested against others. For this record DFT relaxed all but the 48 held atoms of the slab's 116 (Al₄₈N₄₉H₁₉), in a periodic cell of 12.42 by 9.95 Å at 90° (1.23 nm²) that is 25 Å high. Any DFT that went into making the slab beforehand, as for its lattice constants, was done in our DFT code, another plane-wave PAW code.", "dft": "Plane-wave PAW DFT in VASP 6.6.1, with a cutoff of 500 eV, a 2×2 mesh of k-points shifted from Γ by 0.5 and 0.5 of a step, Gaussian smearing of 0.02 eV and a dipole correction. Each gas is one molecule in a box, at the same cutoff. The PAW datasets are VASP's Al, C_GW_new, H_GW, N_GW_new and Zn_GW, whose projectors are applied in real space on slabs. Structures were converged on r²SCAN+rVV10's own forces, to 0.03 eV/Å unless a doubt says otherwise, by our optimiser, in which a learned potential only chooses the next point. Each energy is then a single point from a fresh start, with its total moment held at a whole number. Where a closed shell on a slab had orbitals that polarise easily, or a narrow gap, a start with opposed moments was tried too, and a triplet if that won, if the gap was narrow or, in r²SCAN+rVV10, if one atom had filled and empty levels close together. A molecule with a small gap was tried at other total moments. Other methods began from r²SCAN+rVV10's moments, and on a slab kept an open shell's total. The lowest state is given, and that search can miss a lower one. The values in HSE06-D3(BJ), rev-vdW-DF2 and RPBE are such single points on r²SCAN+rVV10's structures, and not those methods' own minima or saddles. RPBE has no dispersion term, so can put a state that dispersion binds, as it does a large adsorbed molecule, far too high. Short launches in RPBE start each run, seed its spins, and print the charges of r²SCAN+rVV10's orbitals, which they then hold still. Their energies and forces, of which VASP can warn, aren't used.", "search": "Paths were searched with the potential PET-MAD (PET-MAD-S 1.6, learned from r²SCAN without spin), with D3(BJ) added. From 2 choices of reacting atoms it relaxed 112 poses with the bonds half made, tried to climb from 16 of them to saddles, and drove the bonds from 10 other starts, and found 11 paths, repeats included. 3 of the lowest paths were then tried in DFT. The record gives one that runs downhill from the gas if there is one, and otherwise the lowest, preferring those without side reactions. Each saddle has a negative curvature in DFT, and was followed down on both sides. A lower path, or another reaction altogether, may exist. Any barrier between the gas and the path's start wasn't searched for in DFT.", "zero_point_terms": "They are harmonic, from the vibrations of 19 atoms at and around the reacting bonds, with all the others held. Each is for r²SCAN+rVV10's own states, and needn't suit a method whose value is between others. DFT's are from central differences of 0.03 Å, which soften the turning of an X–H, so that a free H₂'s or HF's reads up to about 200i cm⁻¹. "}, "known_errors": ["This sort of step hasn't been checked against measurements. Where 17 of our saddles' energies from the gas were set against experiments, mostly for small molecules on silicon and metals, r²SCAN+rVV10 was off by 0.38 eV on average (70% of their mean size), and too low in 16. On the same structures the error was 0.30 eV (55%) in rev-vdW-DF2, 0.28 eV (51%) in RPBE. These checks, and any counts of repeated searches, are from calculations in our DFT code, another code. On our DFT code's structures for 81 cases, VASP's barriers and energies differed from that code's by a mean 0.016 eV in r²SCAN+rVV10 (1.4% of their mean size), by 0.009 eV or less in HSE06-D3(BJ) and RPBE (under 1%), and by 0.031 eV in rev-vdW-DF2 (3%). In the 38 quickest of 64 cases that were repeated whole, r²SCAN+rVV10's values differed by a median 0.013 eV (1%). But three of those searches ended with another path or site, and had values up to fourfold, or 1.5 eV, apart.", "In 94 random steps of this kind, a second search with two to four times the tries found a path more than 0.1 eV lower, or one with no barrier, in 6, where barriers averaged 1.0 eV. Six slower ones hadn't ended, and neither search can find a mechanism that wasn't among its routes.", "In our DFT code, a finer k-mesh moved barriers and reaction energies by under 0.01 eV on average (under 1%), and by 0.17 eV at most.", "Energies are electronic ones, extrapolated to no smearing, with no zero-point, thermal or entropy terms and no spin–orbit coupling. They hold for this slab and coverage, and the slab's size wasn't varied for this case."], "doubts": ["Some of these results are doubtful; see the notes after them."], "reacting_bonds": {"site_and_mechanism": "the two bonds swap partners", "bonds_to_form": ["Zn117–N114", "C118–H115"], "bonds_to_break": ["Zn117–C118", "N114–H115"]}, "outcome": "One saddle was found on the path. The path's largest rise is from the path's start to the products apart.", "values": [{"quantity": "barrier, for a later part of the step"}, {"quantity": "saddle's energy from the gas, for a later part of the step"}, {"quantity": "reverse barrier, for a part of the step"}, {"quantity": "largest rise"}, {"quantity": "reaction energy", "definition": "The energy of the products apart less that of the reactants apart. It's negative where the step releases energy. The surface after was relaxed from this path's end, and may not be in its lowest form.", "eV": {"r²SCAN+rVV10": -1.61, "HSE06-D3(BJ)": -1.71, "rev-vdW-DF2": -1.32, "RPBE": -0.65}, "agreement": "The slab's 3 methods with dispersion agree on the sign, and span 0.39 eV, or 24% of r²SCAN+rVV10's value. RPBE, without dispersion, has the same sign as r²SCAN+rVV10.", "zero_point_term_to_add_eV": {"r²SCAN+rVV10": -0.04}}, {"quantity": "reaction energy before anything leaves", "definition": "The energy of the path's end less that of the reactants apart.", "eV": {"r²SCAN+rVV10": -2.12, "HSE06-D3(BJ)": -2.27, "rev-vdW-DF2": -1.73, "RPBE": -0.45}, "agreement": "The slab's 3 methods with dispersion agree on the sign, and span 0.54 eV, or 25% of r²SCAN+rVV10's value. RPBE, without dispersion, has the same sign as r²SCAN+rVV10.", "zero_point_term_to_add_eV": {"r²SCAN+rVV10": -0.02}}, {"quantity": "desorption energy of what leaves", "definition": "The energy of the products apart less that of the path's end. It includes the surface's relaxation afterwards, and no barrier to it was searched for.", "eV": {"r²SCAN+rVV10": 0.51, "HSE06-D3(BJ)": 0.55, "rev-vdW-DF2": 0.42, "RPBE": -0.19}, "agreement": "The slab's 3 methods with dispersion agree on the sign, and span 0.13 eV, or 25% of r²SCAN+rVV10's value. RPBE, without dispersion, has the opposite sign to r²SCAN+rVV10.", "zero_point_term_to_add_eV": {"r²SCAN+rVV10": -0.03}}], "notes": ["A separate search over sites and conformers found no product of this equation alone that lies more than 0.05 eV below this path's.", "HSE06-D3(BJ)'s exact exchange is on VASP's coarser grid (PRECFOCK = Fast). "], "states": {"about": "All of these are r²SCAN+rVV10's, unless a key names another method. An atom's number is its place in the cell, and a bonded neighbour is any atom within about 1.3 times the sum of the covalent radii, which at a saddle can be a mere contact. Energies count from the surface before the step, with any arriving gas far away. An imaginary wavenumber is from DFT's curvature along a direction that the optimiser's model gave, so its size is roughly a lower limit. Stiff vibrations are the harmonic ones above 1300 cm⁻¹, of the atoms around the reacting bonds alone. A slab's gap and edges are those of the whole thin slab at its k-points, surface states and underside included, so they aren't the material's own. Those points omit Γ, so they can overstate even the slab's gap, and serve only to compare states. Where a molecule has no bound empty level, its LUMO is a state of its box. The dipole is the whole cell's, and is positive where its positive end is on top. Bader's charges are from VASP's smooth valence density, in basins that critic2 found, and in tests lay up to 0.23 e from those of our DFT code (about 6% of Si's, and 10% of H's). ", "in_order": [{"state": "the surface before the step", "is": "a minimum", "lengths_Å": {"N114–H115": 1.02}, "stiff_vibrations_per_cm": [1566, 3415, 3509], "bonded_neighbours_Å": {"N114": "H116 1.02, H115 1.02, Al2 1.99, Al3 2.07", "H115": "N114 1.02"}, "bader_charges_e": {"N114": -1.66, "H115": 0.44}, "gap_eV": {"r²SCAN+rVV10": 3.08, "HSE06-D3(BJ)": 3.8}, "band_edges_from_the_vacuum_eV": {"r²SCAN+rVV10": {"highest_filled": -5.12, "lowest_empty": -2.04}, "HSE06-D3(BJ)": {"highest_filled": -5.6, "lowest_empty": -1.8}}, "dipole_e_Å": 1.3}, {"state": "the arriving gas", "is": "a molecule of ZnC₄H₁₀", "lengths_Å": {"Zn117–C118": 1.93}, "bonded_neighbours_Å": {"Zn117": "C118 1.93, C125 1.93", "C118": "H123 1.10, H124 1.10, C119 1.53, Zn117 1.93"}, "bader_charges_e": {"Zn117": 0.75, "C118": -0.28}, "homo_lumo_gap_eV": {"r²SCAN+rVV10": 5.1, "HSE06-D3(BJ)": 5.47}}, {"state": "the path's start", "is": "a minimum", "energy_eV": -2.75, "lengths_Å": {"Zn117–N114": 2.01, "C118–H115": 2.52, "Zn117–C118": 4.07, "N114–H115": 1.02}, "bonded_neighbours_Å": {"N114": "H116 1.02, H115 1.02, Al2 1.91, Zn117 2.01", "H115": "N114 1.02", "Zn117": "C125 1.97, N14 2.00, N114 2.01", "C118": "H123 1.10, H124 1.11, C119 1.53, Al1 2.00"}, "bader_charges_e": {"N114": -1.53, "H115": 0.45, "Zn117": 0.95, "C118": -0.53, "sum over the atoms from the gas": -0.28}, "gap_eV": {"r²SCAN+rVV10": 2.82, "HSE06-D3(BJ)": 3.56}, "dipole_e_Å": 1.2, "other_bonds_since_the_reactants": "Al1–C118 and N14–Zn117 formed, and Al3–N114 parted"}, {"state": "the saddle", "is": "a saddle", "energy_eV": -1.76, "lengths_Å": {"Zn117–N114": 1.92, "C118–H115": 1.34, "Zn117–C118": 3.68, "N114–H115": 1.47}, "angles_deg": {"C118–Zn117–N114": 47, "H115–N114–Zn117": 104, "Zn117–C118–H115": 34, "N114–H115–C118": 160}, "imaginary_wavenumber_per_cm": 1134, "bonded_neighbours_Å": {"N114": "H116 1.02, Al2 1.83, Zn117 1.92", "H115": "C118 1.34", "Zn117": "N114 1.92, N14 2.07, C125 1.97", "C118": "H123 1.10, H124 1.11, H115 1.34, C119 1.53, Al1 2.18"}, "bader_charges_e": {"N114": -1.65, "H115": 0.32, "Zn117": 0.95, "C118": -0.43}, "gap_eV": {"r²SCAN+rVV10": 3.15, "HSE06-D3(BJ)": 3.92}, "dipole_e_Å": 1.19, "other_bonds_since_the_reactants": "Al1–C118 and N14–Zn117 formed, and Al3–N114 parted"}, {"state": "the path's end", "is": "a minimum", "energy_eV": -2.12, "lengths_Å": {"Zn117–N114": 1.87, "C118–H115": 1.11, "Zn117–C118": 3.93, "N114–H115": 2.38}, "bonded_neighbours_Å": {"N114": "H116 1.01, Al2 1.79, Zn117 1.87", "H115": "C118 1.11", "Zn117": "N114 1.87, N14 2.13, C125 1.97", "C118": "H123 1.09, H124 1.10, H115 1.11, C119 1.52, Al1 2.51"}, "bader_charges_e": {"N114": -1.73, "H115": -0.02, "Zn117": 0.94, "C118": -0.09}, "gap_eV": {"r²SCAN+rVV10": 2.86, "HSE06-D3(BJ)": 3.66}, "dipole_e_Å": 1.15, "other_bonds_since_the_reactants": "Al1–C118 and N14–Zn117 formed, and Al3–N114 parted"}, {"state": "the surface after the step", "is": "a minimum", "lengths_Å": {"Zn117–N114": 1.86}, "bonded_neighbours_Å": {"N114": "H116 1.01, Al2 1.78, Zn117 1.86", "Zn117": "N114 1.86, N14 2.15, C125 1.97"}, "bader_charges_e": {"N114": -1.75, "Zn117": 0.94}, "gap_eV": {"r²SCAN+rVV10": 2.76, "HSE06-D3(BJ)": 3.54}, "band_edges_from_the_vacuum_eV": {"r²SCAN+rVV10": {"highest_filled": -5.12, "lowest_empty": -2.36}, "HSE06-D3(BJ)": {"highest_filled": -5.64, "lowest_empty": -2.1}}, "dipole_e_Å": 0.94, "other_bonds_since_the_reactants": "Al10–C126 and N14–Zn117 formed, and Al3–N114 parted"}, {"state": "the leaving gas", "is": "a molecule of C₂H₆", "lengths_Å": {"C118–H115": 1.09}, "bonded_neighbours_Å": {"H115": "C118 1.09", "C118": "H123 1.09, H115 1.09, H124 1.09, C119 1.52"}, "bader_charges_e": {"H115": -0.01, "C118": 0.11}, "homo_lumo_gap_eV": {"r²SCAN+rVV10": 8.31, "HSE06-D3(BJ)": 8.76}}]}, "structures": {"about": "Positions in Å of the reacting groups and the atoms that hold them, with the vacuum along +z. The slab is periodic in its plane, so two bonded atoms may be printed a cell apart. The minima and saddles are r²SCAN+rVV10's.", "the path's start": "Al1 1.54 2.57 13.89; Al2 4.64 2.46 13.76; N14 4.66 -0.61 13.72; N114 4.71 1.90 15.58; H115 3.87 2.18 16.09; H116 5.49 2.28 16.12; Zn117 4.71 -0.11 15.65; C118 1.36 2.20 15.85; C119 1.38 0.84 16.54; H120 1.31 0.92 17.64; H121 0.57 0.20 16.19; H122 2.30 0.27 16.32; H123 2.05 2.90 16.36; H124 0.39 2.68 16.05; C125 4.74 -1.61 16.92; C126 4.63 -2.92 16.15; H127 4.59 -3.83 16.76; H128 3.70 -2.96 15.54; H129 5.51 -3.09 15.49; H130 5.66 -1.62 17.52; H131 3.91 -1.54 17.63", "the saddle": "Al1 1.59 2.55 13.78; Al2 4.61 2.45 13.80; N14 4.64 -0.61 13.71; N114 4.24 1.88 15.50; H115 2.78 2.03 15.48; H116 4.52 2.40 16.33; Zn117 4.51 -0.02 15.69; C118 1.52 2.12 15.91; C119 1.47 0.88 16.80; H120 0.63 0.92 17.50; H121 1.37 -0.02 16.19; H122 2.39 0.80 17.38; H123 1.64 3.05 16.49; H124 0.50 2.24 15.48; C125 4.62 -1.57 16.89; C126 4.72 -2.87 16.11; H127 4.76 -3.80 16.70; H128 3.83 -3.03 15.45; H129 5.65 -2.91 15.51; H130 5.48 -1.50 17.57; H131 3.73 -1.62 17.54", "the path's end": "Al1 1.57 2.57 13.64; Al2 4.67 2.44 13.84; N14 4.66 -0.62 13.73; N114 4.73 1.86 15.54; H115 2.36 2.05 15.54; H116 4.83 2.44 16.36; Zn117 4.78 0.01 15.76; C118 1.39 1.96 16.07; C119 1.53 0.77 17.02; H120 0.64 0.65 17.63; H121 1.67 -0.14 16.44; H122 2.39 0.91 17.67; H123 1.22 2.91 16.58; H124 0.52 1.78 15.41; C125 4.83 -1.60 16.89; C126 4.67 -2.89 16.10; H127 4.62 -3.82 16.68; H128 3.72 -2.90 15.52; H129 5.54 -3.06 15.43; H130 5.77 -1.65 17.46; H131 4.03 -1.56 17.64"}, "notes_on_the_results": {"doubts": ["As relaxed, the surface differs from the surface as it was built and described: it has gained 1 Al–N bond.", "Off the path, the search met a minimum at -2.41 eV in r²SCAN+rVV10, in which bonds have already changed (Al1–C125 and N5–Zn117 formed, and Zn117–C125 parted). So there may be an easier way, and no value counts from it.", "This or another case's search met a form of the surface 0.23 eV below the one that it began from, and energies count from the lower. A state that doesn't share that form may be too high by about as much.", "At the path's start Zn117–C118 parted already. No saddle was located for that, and one may lie higher.", "One of the potential's lowest adsorbed complexes reacted as DFT relaxed it, by this step or another, so there may be a way with no barrier, or a deeper well before the saddle."]}, "run_times": ["relaxations with the learned potential PET-MAD and D3(BJ) (116 atoms): 71 s on 8 vCPUs (AMD EPYC).", "search for the step's paths with the learned potential PET-MAD and D3(BJ) (131 atoms): 4,451 s on 16 vCPUs (Intel Xeon).", "r²SCAN+rVV10 relaxation in VASP, with the learned potential PET-MAD choosing the steps, 8 runs (116 to 131 atoms): 476 to 1,760 s each on 32 vCPUs (AMD EPYC, Intel Xeon).", "r²SCAN+rVV10 single point in VASP, after a rough start in RPBE, 11 runs (116 to 131 atoms): 345 to 832 s each on 32 vCPUs (AMD EPYC, Intel Xeon).", "r²SCAN+rVV10 relaxation of a molecule in VASP, with the learned potential PET-MAD choosing the steps, 3 runs (8 to 15 atoms): 107 to 4,083 s each on 8 vCPUs (AMD EPYC).", "r²SCAN+rVV10 single point of a molecule in VASP, after a rough start in RPBE, 2 runs (8 to 15 atoms): 110 to 162 s each on 8 vCPUs (AMD EPYC).", "r²SCAN+rVV10 search for saddles and their ends in VASP, with the learned potential PET-MAD choosing the steps, 3 runs (131 atoms): 7,571 to 23,598 s each on 32 vCPUs (AMD EPYC, Intel Xeon).", "rev-vdW-DF2 single point of a molecule in VASP, after a rough start in RPBE, 2 runs (8 to 15 atoms): 49 to 94 s each on 8 vCPUs (AMD EPYC).", "RPBE single point of a molecule in VASP, after a rough start in RPBE, 2 runs (8 to 15 atoms): 29 to 50 s each on 8 vCPUs (AMD EPYC, Intel Xeon).", "HSE06-D3(BJ) single point of a molecule in VASP, after a rough start in RPBE, 2 runs (8 to 15 atoms): 40 to 84 s each on 8 vCPUs (AMD EPYC, Intel Xeon).", "rev-vdW-DF2 single point in VASP, after a rough start in RPBE, 5 runs (116 to 131 atoms): 359 to 567 s each on 16 vCPUs (AMD EPYC).", "RPBE single point in VASP, after a rough start in RPBE, 5 runs (116 to 131 atoms): 283 to 434 s each on 16 vCPUs (AMD EPYC, Intel Xeon).", "HSE06-D3(BJ) single point in VASP, after a rough start in RPBE, 5 runs (116 to 131 atoms): 1,291 to 3,285 s each on 32 vCPUs (AMD EPYC, Intel Xeon).", "r²SCAN+rVV10 force constants by finite differences in VASP, 5 runs (116 to 131 atoms): 2,880 to 20,401 s each on 32 vCPUs (AMD EPYC, Intel Xeon).", "r²SCAN+rVV10 force constants by finite differences in VASP, 2 runs (8 to 15 atoms): 1,762 to 7,925 s each on 8 vCPUs (AMD EPYC).", "search for the lowest product with the learned potential PET-MAD and D3(BJ) (131 atoms): 401 s on 16 vCPUs (AMD EPYC)."]}